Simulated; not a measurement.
{"formula": "K2MgPt2O6", "space_group": "C2/m", "property": "relaxed structure and formation energy", "method": {"name": "r²SCAN", "program": "our DFT code", "known_error": "On oxides and halides in our tests, it missed measured formation enthalpies by 0.07 eV per atom and volumes by 1% on average. Its competing phases and elements may have used any of our builds. Put on one zero, their energies agreed within 0.13 meV per atom in nine of ten, but about one magnetic run in fifty ended in another state."}, "notes": ["A learned potential took the relaxation's first steps, and DFT finished it. No distortion of lower symmetry was looked for, except any that an order of spins or orbitals brings, so the crystal may be unstable against one.", "The values with spin–orbit coupling rest on a further run, with no atom moved. All the others leave it out. In our tests on six compounds, our DFT code and VASP differed by 0.01 eV per atom on average in the coupling's effect on the formation energy.", "The hull is built from a list of measured and predicted phases of these elements, in the same method. Most of those were relaxed by a learned potential and then loosely by DFT, which in a few left the potential's cell as it was.", "In our tests the cohesive energies of 22 transition metals missed by 0.4 eV per atom on average, and a compound carries its elements' errors in proportion.", "A label such as O1 counts that element's sites, in the structure's order.", "The formation energy is relative to bcc K, hcp Mg, fcc Pt and O₂ molecules.", "Our list of phases has no other structure of this formula, so none was compared.", "In our tests on compounds of Rh, Ir, Pd, Pt or Au with oxygen or a halogen, the gap in r²SCAN was typically 30 to 50% narrower than HSE06's, which may itself be too wide.", "With spin–orbit coupling a gap in r²SCAN is usually too narrow, so it needn't be nearer the real one than the gap without."], "structure": {"cell": {"a": 5.352, "b": 9.354, "c": 6.301, "beta": 106.42}, "sites": [["K", "4g", 0, 0.1653, 0], ["Mg", "2c", 0, 0, 0.5], ["Pt", "4h", 0, 0.334, 0.5], ["O", "4i", 0.2845, 0, 0.3319], ["O", "8j", 0.2246, 0.1709, 0.6674]], "relaxed_in": "r²SCAN", "before_relaxation": {"source": "a guess, made by putting other elements into another crystal's structure, and relaxing or resizing it with learned potentials", "space_group": "C2/m", "cell": {"a": 5.345, "b": 9.349, "c": 6.298, "beta": 106.3}, "sites": [["K", "4g", 0, 0.1641, 0], ["Mg", "2c", 0, 0, 0.5], ["Pt", "4h", 0, 0.3342, 0.5], ["O", "4i", 0.2837, 0, 0.331], ["O", "8j", 0.2242, 0.1707, 0.6684]]}}, "values": {"formation_energy_eV_per_atom": -1.484, "energy_above_hull_meV_per_atom": 0, "cohesive_energy_eV_per_atom": 4.38, "band_gap_eV": 2.43, "gap_is_direct": false, "least_direct_gap_eV": 2.63, "density_g_per_cm3": 6.46, "volume_Å3_per_atom": 13.75, "magnetic_order": "none", "formation_energy_with_spin_orbit_eV_per_atom": -1.5, "band_gap_with_spin_orbit_eV": 2.32, "least_direct_gap_with_spin_orbit_eV": 2.49, "dimensions_of_bonding": 3, "is_polar": false, "nearest_neighbours_Å": {"Pt–O": 2.04, "Mg–O": 2.09, "K–O": 2.68}, "neighbours": {"K": "6 O (2 at 2.68 and 4 at 2.70 Å)", "Mg": "6 O (2 at 2.09 and 4 at 2.10 Å) [MgO₆ octahedron, angles 81 to 99°]", "Pt": "6 O at 2.04 Å [PtO₆ octahedron, angles 81 to 98°]", "O1": "2 Pt at 2.04 Å, 1 Mg at 2.09 Å and 2 K at 2.70 Å", "O2": "2 Pt at 2.04 Å, 1 Mg at 2.10 Å and 2 K at 2.68 and 2.70 Å"}, "shortest_distances_of_other_pairs_Å": {"K–K": 3.09, "Mg–Pt": 3.09, "Pt–Pt": 3.1, "K–Mg": 3.51, "K–Pt": 3.51}, "lowest_mixture_of_other_formulas": [{"formula": "K2Pt3O7", "space_group": "Pnma", "share_of_atoms": 0.545, "formation_energy_eV_per_atom": -1.0, "structure_is_by_analogy": true}, {"formula": "K2PtO3", "space_group": "P6_3/mcm", "share_of_atoms": 0.273, "formation_energy_eV_per_atom": -1.233, "structure_is_by_analogy": true}, {"formula": "MgO", "space_group": "Fm-3m", "share_of_atoms": 0.182, "formation_energy_eV_per_atom": -2.973, "structure_is_from": "the Materials Project"}], "energy_above_that_mixture_meV_per_atom": -62}, "notes_on_the_results": {"notes": ["Through its 6 O, Mg shares edges with 6 Pt. Through its 6 O, Pt shares edges with 3 Mg and 3 Pt. That count leaves out K.", "The relaxed crystal is itself among the listed phases, one built by analogy with a form of Na₂MgPt₂O₆.", "No moments survive from a start with parallel spins.", "The band gap is indirect, from the zone-boundary point k = (0, 1, 0) to a point near k = (0.7, 0, −0.27). The least direct gap lies at a point near k = (0.1, 0.99, 0.16). Here k is in the reciprocal axes of the conventional cell."]}, "run_times": {"relaxation_and_ground_state": ["The learned potential PET-MAD, first guess at the structure, which DFT may not use (11 atoms): 10 s on 4 vCPUs (AMD EPYC).", "Our DFT code, r²SCAN single point, 3 runs (11 atoms): from 6 s (45 k-points) to 15 s (240 k-points) on 4 vCPUs (AMD EPYC), summing to 33 s.", "Our DFT code, r²SCAN relaxation (11 atoms, 80 k-points, 5 steps): 14 s on 4 vCPUs (AMD EPYC).", "Our DFT code, r²SCAN single point with band energies (11 atoms, 80 k-points, bands at 115 k-points): 8 s on 16 vCPUs (AMD EPYC).", "Our DFT code, r²SCAN single point with band energies, 2 runs (11 atoms, 80 k-points): 9 s (bands at 38 k-points) and 10 s (bands at 17 k-points) on 4 vCPUs (AMD EPYC).", "Our DFT code, r²SCAN+SOC single point with band energies, 2 runs (11 atoms, 45 k-points): 6 s (bands at 13 k-points) and 11 s (with a search for the band edges over many further k-points) on 16 vCPUs (AMD EPYC).", "Together these used 12 vCPU-minutes."]}}